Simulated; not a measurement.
{"film": "amorphous In–Zn oxide (In:Zn = 2:1)", "defect": "one F in place of an O", "series": "F atoms in place of O in amorphous In–Zn oxide (In:Zn = 2:1), from site to site", "method": "Plane-wave PAW DFT in our DFT code, at the one k-point (¼, ¼, ¼) and at the film's own fixed lattice. r²SCAN found the structures, with the middle of a smooth cutoff at 330 eV in the searches and then at 540 eV. HSE06, DD-PBE0 and HISS are single points at those structures, at 510 eV. DD-PBE0 has 1/ε∞ = 0.246 of exact exchange, by the film's calculated ε∞, and HISS is a double range-separated hybrid. An even number of electrons was relaxed without spin, and then tested for a lower magnetic state in r²SCAN, but not in the hybrids. \"HSE06, relaxed\" is no single point, but has each structure converged again in HSE06. At each charge DFT relaxed starting structures about the site. Where a first round of those gave a form of the wanted sort, with an even number of electrons, a learned potential proposed more. The lowest form of that sort was taken, which needn't be the lowest in the cell. Where hops were searched, it then settled, step by step, into any lower minimum that it reaches with its charge kept, either over less than 0.2 eV or, if that minimum is no hop away, by a way no higher than its lowest hop. The film wasn't annealed about it. At +1 it's the ion F⁻ at the chosen O's site, or within 2.5 Å of it. At −1, r²SCAN searched for a form that traps two further electrons on metals, of which one lies within 4.2 Å of that site or of the ion. Where there is none, or the level (+1/−1) lies over the conduction edge, it's a shallow donor as far as this search shows, and any such trap is at most metastable. Its starts had the ion at or beside its site, so that form and level are for an ion that has had no time to diffuse away. Parting into a neutral vacancy and a distant ion is often lower, and is estimated apart, where both were calculated. That adds the vacancy's formation energy to that of the added ion that is its cell's lowest in r²SCAN, with no interaction or barrier. Charge 0 wasn't searched, since all three traps of one electron that we tested gave it to the band in a larger cell. A formation energy has the Fermi level at the same method's conduction edge, counts F from ½F₂ and O from ½O₂ at rest, and has Kumagai and Oba's correction for a charge's images. A level (q/q′) is the Fermi level at which those charges' lowest forms tie. Unless they say otherwise, levels are counted from the same method's conduction edge in the perfect cell, with its atoms at rest, so a positive one is in the band. The valence edge is that cell's highest filled level, and a level under it means that the holes would rather be in the band. Two charges' forms may lie at different places, and what is calculated from both then includes the energy of that move. The edges are from a 2×2×2 mesh through Γ. Electrons that spread over more than a quarter of the atoms are the band's, and give no value. Atoms' charges and spins, lengths and harmonic wavenumbers are r²SCAN's, the last with all but the defect's own atoms held. A free energy adds the ideal gases, those atoms' modes and an O₂'s spin states, less the chosen O's three modes for each O of the film that those atoms include or replace, and no other change in the film's vibrations or edges. To see whether the glass itself had relaxed, each of r²SCAN's forms was undone and relaxed, which can miss a gain. A form one hop away wasn't, and may include one. It's the end of a hop that was recorded, and others may end lower. In, Ga and Zn count as bonded to O, F or N within 2.65, 2.35 and 2.5 Å, and to Cl within 0.35 more. Two anions are bonded within 2.1 Å, or 2.3 with Cl. A metal's count of O leaves out an added O₂. Its bond to O is broken or made if it passes that length by 0.15 Å on both sides. Coordinates are in Å from the middle of the defect's anions, or from the O that has most of a lone hole, as are a form's distances to the chosen site and to other forms. The film's change leaves out any atom that is added or taken out, with its bonds.", "film's_making": "The film is modelled by 8 cubic, periodic and stoichiometric cells of 168 atoms, with no surface and no hydrogen of their own. A learned potential cooled each from a melt, at 30 K/ps from 1,900 to 700 K, at no pressure. Most compositions were cooled more slowly, but those like this one then tend to crystallise. r²SCAN relaxed the cells to zero pressure, though a cube keeps a shear stress of about 1 GPa, and aged them: it put a vacancy (neutral, and +2) or a proton at each O, or a hydride beside each metal atom, relaxed, undid that and relaxed again, and kept any form that was over 0.04 eV lower with no O–O or metal–metal bond. A wider search can still find lower ones. A sputtered or ALD film isn't made so, and its structure may differ.", "known_errors": "At 30 sites of ten such defects in three compositions, r²SCAN's search was repeated with up to twice the starts and other random shakes. Of their 55 forms, 51 kept their energy within 0.05 eV. The other four differed by 0.3 to 0.5 eV (20 to 35% of r²SCAN's mean gap), two each way, so a search can miss a lower form. The two that fell were among the five traps beside F or Cl, so the level (+1/−1) may well be too high, there by 0.15 eV. In cells four times as large, relaxed again in r²SCAN at the lower cutoff and with no new search, 55 formation energies moved by 0.13 eV, and 39 levels by 0.12 (root mean squares; both about 9% of that gap). Those of charged added O, of two holes and of two trapped electrons moved by up to 0.5. At the same structures, 16 r²SCAN levels differed in VASP by 0.04 eV, and 47 formation energies by 0.08 (root mean squares; 3 and 6% of that gap). From each method's conduction edge, 27 two-electron levels of added O, and of N, F or Cl in an O's place, lay on average 0.60 eV higher in r²SCAN than in the RPA with G₀W₀'s edge, and 0.42 higher in HSE06 (20 and 14% of G₀W₀'s gap). DD-PBE0's and HISS's differed from the RPA's by 2 and 4% of it (root mean squares).", "lab_check": "No energy or level of this defect in an amorphous film was compared with a measurement, so those and their trends with composition are unchecked. In crystals, the enthalpies of making ZnF₂ and GaF₃ from their metals' oxides and F₂, with O₂ given off, were compared with measured ones, at 298 K and with r²SCAN's harmonic modes. HSE06's were 2.5% off (0.05 eV for each F; a root mean square), within our bar of 0.2 eV, r²SCAN's and DD-PBE0's 3%, and HISS's 6%. In crystalline In₂O₃ and ZnO, r²SCAN's search found no form that traps further electrons. That agrees with measured films of In₂O₃ and (Mg,Zn)O, in which F is a shallow donor, though most of their F gives no carrier. HSE06's gap of amorphous InGaZnO₄ is 21% under measured ones, and DD-PBE0's and HISS's are 8 to 9% over.", "cell": {"atoms": "In48 Zn24 O96", "side_Å": 13.01, "film's_density_g/cm³": 6.48}, "site": "cell 7, site 147 (In3Zn), an O that was chosen at random, apart from its cell's others", "that_O_in_the_perfect_film": {"its_metals_(and_how_many_O_each_has)": "In at 2.11 Å (5 O), In at 2.14 Å (5 O), In at 2.16 Å (6 O), Zn at 2.39 Å (5 O)", "Bader_charge_e": -1.3, "electron's_potential_energy_over_the_mean_at_O_eV": 0.65, "atoms_within_3.5_Å_of_it_xyz": "O 0.00 0.00 0.00; In -1.68 0.86 0.93; In 0.75 -1.77 0.94; In 0.38 -0.54 -2.06; Zn 1.41 1.16 1.54; O 1.11 -2.30 -1.02; O -0.36 1.41 2.45; O -1.18 -1.93 1.80; O 2.59 1.39 0.13; O 1.53 -0.62 2.51; O -1.39 0.47 -2.66; O 1.18 1.44 -2.43; O -1.76 2.48 -0.36; O -3.14 -0.26 -0.06; In -0.72 2.45 -2.20"}, "cell's_gap_eV": {"r²SCAN": 0.91, "HSE06": 1.94, "DD-PBE0": 2.59, "HISS": 2.83, "HSE06, relaxed": 2.01}, "calculated_static_permittivity_in_the_correction": 14.2, "charges": [{"charge": "+1", "starting_structures": "24", "it_is": "a fluoride ion", "its_anions": [{"atom": "F", "its_metals_(and_how_many_O_each_has)": "In at 2.19 Å (5 O), In at 2.28 Å (5 O), In at 2.37 Å (4 O)", "Bader_charge_e": -0.81}], "from_the_chosen_site_Å": 0.19, "film's_change": {"furthest_move": "In by 0.87 Å", "move_over_0.5_Å": "1 In, 2 Zn and 1 O", "bonds_broken": "3 Zn–O", "bonds_made": "4 In–O and 2 Zn–O"}, "atoms_within_3.5_Å_xyz": "F 0.00 0.00 0.00; In -1.70 0.61 1.25; In 0.40 -0.69 -2.13; In 0.83 -1.92 1.12; O -1.15 -1.64 1.75; O 1.10 -2.26 -0.89; Zn 1.58 1.09 1.86; O -1.64 2.29 -0.02; O 2.56 1.20 0.26; O 1.20 1.29 -2.28; O -1.39 0.34 -2.51; O -0.28 1.26 2.61; In -0.69 2.28 -1.90; O -3.12 -0.34 0.03; O 1.86 -0.75 2.45", "its_own_atoms'_wavenumbers_cm⁻¹": [369, 264, 202], "formation_energy_eV": {"r²SCAN": -2.37, "HSE06": -2.17, "DD-PBE0": -1.89, "HISS": -1.94, "HSE06, relaxed": -2.11}, "of_which_the_images'_correction_in_r²SCAN_eV": 0.07, "to_add_for_a_free_energy_eV": {"against": "1 bar of F₂ and 0.2 bar of O₂", "100 °C": -0.06}}, {"charge": "−1", "starting_structures": "51, of which 32 shared their charge with a band, or had no bond to hold it", "it_is": "a fluoride ion, with two electrons trapped near it", "its_anions": [{"atom": "F", "its_metals_(and_how_many_O_each_has)": "In at 2.32 Å (5 O), In at 2.40 Å (3 O), In at 2.48 Å (5 O)", "Bader_charge_e": -0.82}], "trapped_electrons": {"of_the_highest_filled_level": "In with 3 O has 19% (and gains 0.63 e), In with 4 O has 15% (and gains 0.45 e)", "closest_of_those_metals": "In–In at 2.73 Å, against 3.48 in the perfect film"}, "from_the_chosen_site_Å": 0.21, "film's_change": {"furthest_move": "O by 3.16 Å", "move_over_0.5_Å": "7 O, 1 Zn and 2 In", "bonds_broken": "3 In–O and 5 Zn–O", "bonds_made": "6 In–O and 4 Zn–O"}, "atoms_within_3.5_Å_xyz": "F 0.00 0.00 0.00; In 0.49 -0.72 -2.15; In -1.83 1.31 0.84; In 1.30 -1.86 1.00; Zn 1.65 1.33 1.48; O 1.12 -2.35 -0.98; O 1.53 -0.41 2.38; O -0.76 -1.98 1.94; O -1.30 0.30 -2.57; O 2.72 1.04 -0.04; O -2.91 -0.30 0.02; O 1.29 1.17 -2.57; O -1.16 1.16 2.87; Zn -0.33 -0.52 3.37; O 0.84 3.08 1.40; In -2.56 -2.26 0.72", "its_own_atoms'_wavenumbers_cm⁻¹": [238, 222, 182], "trapped_electrons'_Kohn–Sham_level_from_the_conduction_edge_eV": {"r²SCAN": -0.32, "HSE06": -0.91, "DD-PBE0": -1.54, "HISS": -1.46, "HSE06, relaxed": -1.03}, "formation_energy_eV": {"r²SCAN": 0.15, "HSE06": 0.07, "DD-PBE0": -0.22, "HISS": -0.19, "HSE06, relaxed": 0.0}, "of_which_the_images'_correction_in_r²SCAN_eV": 0.06, "to_add_for_a_free_energy_eV": {"against": "1 bar of F₂ and 0.2 bar of O₂"}}], "between_the_charges'_forms_in_r²SCAN_Å": {"+1 and −1": 0.2}, "levels_from_the_conduction_edge_eV": {"(+1/−1)": {"r²SCAN": 1.26, "HSE06": 1.12, "DD-PBE0": 0.83, "HISS": 0.88, "HSE06, relaxed": 1.05}}, "stablest_of_these_charges_at_the_conduction_edge,_before_any_hop": {"r²SCAN": "+1", "HSE06": "+1", "DD-PBE0": "+1", "HISS": "+1", "HSE06, relaxed": "+1"}, "those_methods_agree_on_it": true, "formation_energy_of_this_site's_bare_vacancy,_before_any_settling_elsewhere,_by_charge_eV": {"+2": {"r²SCAN": 1.33, "HSE06": 1.46, "DD-PBE0": 2.04, "HISS": 2.4, "HSE06, relaxed": 1.56}, "0": {"r²SCAN": 3.55, "HSE06": 3.42, "DD-PBE0": 3.44, "HISS": 3.98, "HSE06, relaxed": 3.4}}, "energy_of_filling_it_from_½F₂,_with_electrons_at_the_conduction_edge_eV": {"from charge 0 to +1": {"r²SCAN": -5.93, "HSE06": -5.59, "DD-PBE0": -5.32, "HISS": -5.92, "HSE06, relaxed": -5.51}, "from charge +2 to +1": {"r²SCAN": -3.7, "HSE06": -3.63, "DD-PBE0": -3.93, "HISS": -4.35, "HSE06, relaxed": -3.67}}, "if_it_parts_into_that_vacancy_and_a_distant_ion": {"added_ions_compared_in_this_cell": 2, "formation_energy_of_the_lowest_at_−1_eV": {"r²SCAN": -2.93, "HSE06": -2.85, "DD-PBE0": -3.15, "HISS": -3.59, "HSE06, relaxed": -2.88}, "its_sum_with_the_neutral_vacancy's_eV": {"r²SCAN": 0.62, "HSE06": 0.57, "DD-PBE0": 0.29, "HISS": 0.39, "HSE06, relaxed": 0.52}, "that_sum_over_the_searched_form_at_−1_eV": {"r²SCAN": 0.47, "HSE06": 0.5, "DD-PBE0": 0.51, "HISS": 0.58, "HSE06, relaxed": 0.52}, "level_(+1/−1)_with_that_sum,_from_the_conduction_edge_eV": {"r²SCAN": 1.5, "HSE06": 1.37, "DD-PBE0": 1.09, "HISS": 1.17, "HSE06, relaxed": 1.31}, "note": "The bare vacancy is shallow in r²SCAN, so the band may take its electrons."}, "notes": ["At charge +1, this is the form into which it settled while its hops were searched, 0.11 eV under the first search's lowest in r²SCAN. ", "At charge −1, in r²SCAN, the highest filled level lies within 0.55 eV of the conduction edge, so in a larger cell the band may take its electrons.", "At charge −1, the film doesn't go back once the defect is undone, but in r²SCAN stays 0.65 eV over where it began.", "In r²SCAN, HSE06, DD-PBE0, HISS and relaxed HSE06 it's a shallow donor here, unless the ion can leave its site behind, and this form at −1 is at most metastable."], "note_on_the_runs": "A run of rough relaxations has up to four, with the time of all and the steps of the longest.", "run_times": ["rough r²SCAN relaxations of a search, in our DFT code, 40 runs (168 atoms): 61 to 1,808 s each on 4 vCPUs (AMD EPYC, AMD EPYC 9755, Intel Xeon).", "relaxations with a learned potential, and not DFT (168 atoms): 8 s on one shared H100.", "r²SCAN relaxation and single point, in our DFT code, 5 runs (168 atoms): 187 to 570 s each on 8 vCPUs (AMD EPYC, AMD EPYC 9755, Intel Xeon).", "single points in HSE06, DD-PBE0, HISS, with the search for lower states, in our DFT code, 3 runs (168 atoms): 39 to 59 s each on one H100.", "HSE06 relaxation and single point, in our DFT code, 3 runs (168 atoms): 22 to 46 s each on one H100.", "r²SCAN force constants by finite differences, in our DFT code, 4 runs (168 atoms): 159 to 243 s each on 8 vCPUs (AMD EPYC, AMD EPYC 9755).", "the molecule F₂ in each method, with its modes, in our DFT code (2 atoms): 208 s on 8 vCPUs (AMD EPYC 9755).", "the molecule O₂ in each method, in our DFT code (2 atoms): 246 s on 8 vCPUs (AMD EPYC).", "single points in HSE06, DD-PBE0, HISS, with the search for lower states, in our DFT code (168 atoms): 51 s on one H200.", "HSE06 relaxation and single point, in our DFT code (168 atoms): 23 s on one H200.", "single points in r²SCAN, HSE06, DD-PBE0, HISS, with the search for lower states, in our DFT code (168 atoms): 124 s on one H200.", "single points in HSE06, with the search for lower states, in our DFT code (168 atoms): 36 s on one H200."]}